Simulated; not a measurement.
{"formula": "CuRhO2", "space_group": "R-3m", "property": "orbital make-up of the electronic states", "method": {"name": "r²SCAN, with Löwdin's projections of the states", "program": "our DFT code", "known_error": "In our tests on 61 crystals, our DFT code and VASP agreed within 0.05 eV on a centre and 1 point on a share nine times in ten, but another choice of orbitals often changes a share by 10 to 60% of itself, and typically moves a centre by 0.1 eV, or by 0.3 for an early metal's d and 0.7 for a metal's p."}, "notes": ["Our DFT code projects the states on free atoms' orbitals, made orthogonal by Löwdin's method, and our own script averages over energy, so counts and shares are approximate.", "A shell's centre is the mean energy of the middle 80% of its filled states, over all its element's atoms, and its marks are the means around their 10% and 90% points. Its count includes its share of the bonds, so a formally empty shell has one too.", "What a shell has below the lowest energy that is counted, as in the 2s bands of N, O and F, is left out, so its count can be short.", "Energies are from the valence-band top, and states are counted down to −12 eV. A shell may have gaps between its marks, so its centre is a mean and needn't be a level. Weight in a distant band can pull a mark far out, and the centre too.", "The shares of the highest filled and the lowest empty state are means over any states that are degenerate with them. Those within 0.3 eV can differ, since a flatter band nearby can outweigh that state.", "The rest of the states lies in shells that aren't named, such as most elements' outer s, or in no orbital, as between the atoms. Most metals' empty p shells aren't projected on, so their neighbours' counts and shares take in part of that weight.", "The remaining notes are on the crystal's structure and ground state.", "r²SCAN puts Cu's and Ag's filled d levels too high, so such a compound's gap is typically 0.8 to 1.5 eV too narrow, and can close."], "structure": {"cell": {"a": 3.085, "c": 17.023}, "sites": [["Cu", "3a", 0, 0, 0], ["Rh", "3b", 0, 0, 0.5], ["O", "6c", 0, 0, 0.1072]], "relaxed_in": "r²SCAN", "starting_structure": "a measured one from the Crystallography Open Database"}, "values": {"filled_shells": {"Cu 3d": {"electrons_per_atom": 9.6, "centre_eV": -1.86, "lower_mark_eV": -3.7, "upper_mark_eV": -1.0}, "Rh 4d": {"electrons_per_atom": 7.3, "centre_eV": -2.49, "lower_mark_eV": -6.9, "upper_mark_eV": -0.6}, "O 2p": {"electrons_per_atom": 4.9, "centre_eV": -5.43, "lower_mark_eV": -7.3, "upper_mark_eV": -1.7}}, "shares_within_0.3_eV_of_the_valence_band_top_percent": {"Cu 3d": 42, "Rh 4d": 27, "O 2p": 20, "the rest": 11}, "shares_within_0.3_eV_of_the_conduction_band_bottom_percent": {"Rh 4d": 52, "O 2p": 10, "Cu 3d": 9, "the rest": 29}, "shares_of_the_highest_filled_state_percent": {"Cu 3d": 39, "Rh 4d": 30, "O 2p": 22, "the rest": 10}, "shares_of_the_lowest_empty_state_percent": {"Rh 4d": 53, "Cu 3d": 10, "O 2p": 6, "the rest": 31}}, "ground_state": {"method": "r²SCAN", "program": "our DFT code", "energy_above_hull_meV_per_atom": 0, "magnetic_order": "none"}, "run_times": {"this_property": ["Our DFT code, r²SCAN single point with density of states (4 atoms, 10×10×10 k-mesh, 21×21×21 k-mesh for the density of states): 11 s on 4 vCPUs (AMD EPYC)."]}}